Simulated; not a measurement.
{"material": "amorphous Pr₀.₇Ba₀.₃O₀.₈₂N₀.₃₅ on GaN", "family": "amorphous insulators on GaN and silicon carbide", "design": {"channel": "GaN", "host": "Pr", "guest": "Ba", "share": 0.3, "nitrogen": 0.3}, "what": "one cell of amorphous Pr₀.₇Ba₀.₃O₀.₈₂N₀.₃₅", "formula": "Ba12Pr28N14O33", "method": "Quenched from the melt with the learned potential PET-MAD, which also gave the vibrations, and relaxed with its cell in r²SCAN (our DFT code). The gap with vibrations is from one snapshot, so its difference from the gap at rest is noisy. A gap is at Γ. It passes over one filled level for every 20 anions, and up to as many empty ones that are spread over fewer than ten atoms. The optical permittivity is from r²SCAN in VASP.", "check_against_measurements": {"summary": "Barriers for holes were compared with 18 photoemission values from three groups, mostly of simple oxides on GaN. A change of insulator within one group's values was 0.63 eV off, against 1.03 eV for predicting no change, but among the metal oxides alone it was hardly better than predicting no change. Barriers for electrons failed the same check (1.6 eV off, no better than no change), and oxynitrides, the interface's own dipole and the other properties are unchecked.", "properties": {"barrier for holes": {"bar": "missed, with an error in a change of 0.63 eV, where 0.5 was allowed and predicting no change gives 1.03", "least_change_taken_as_resolved": "0.65 eV"}}, "failed": {"barrier for electrons": "an error in a change of 1.63 eV, against a bar of 0.50 and 1.60 for predicting no change"}}, "known_limit": "Against 12 measured cases on GaN and SiC, ten of this method's conduction edges were within about 0.8 eV, as often high as low. MgO's was about 3 eV too low, and that of an oxide of Al and Ti 1.5 eV too high. So a change in the barrier for electrons between insulators was no better than predicting none. Where our DFT code holds a lanthanide's 4f shell in the core, it uses pslibrary's PAW files with an added f projector. That projector was set by agreement with VASP, so a repeat in VASP isn't wholly independent.", "caveats": ["The learned potential treated Pr as La. DFT has Pr with its 4f shell in the core, so the edges leave out any 4f levels.", "By our own rule, a cell is partly crystallised if its cations' strongest Bragg peak is over half a perfect crystal's. Glassy ones have 0.15 to 0.4 of it, and some lie between.", "The hybrid's gaps of these glasses can miss those of real films by about 2 eV either way. Silica's is 9.9 eV against a measured 8.9 (Afanas'ev and Stesmans, 2000), and MgO's barriers on GaN are 2.3 eV for holes and 0.1 for electrons, against a measured 1.2 and 2.8 (Supardan and colleagues, 2019)."], "quench_ps": 13.8, "partly_crystallised": false, "density_g_cm3": 5.554, "optical_permittivity_zz": 4.737, "gap_ev": {"r2scan": 1.722, "hse06": 2.366, "dielectric_dependent_pbe0": 2.824, "dielectric_dependent_pbe0_with_vibrations": 2.667}, "cations": {"Ba": {"anions_around": 5.083, "median_bond_angstrom": 2.716}, "Pr": {"anions_around": 5.0, "median_bond_angstrom": 2.414}}, "largest_force_left_ev_angstrom": 0.036, "structure_from_learned_potential": {"lattice_angstrom": [[12.746, 0.0, 0.0], [0.0, 12.746, 0.0], [0.0, 0.0, 12.746]], "sites_fractional": [["O", 0.8838, 0.5802, 0.9464], ["O", 0.0466, 0.0914, 0.5501], ["O", 0.0181, 0.4945, 0.7517], ["Pr", 0.4702, 0.9853, 0.8968], ["N", 0.1182, 0.2349, 0.7371], ["Ba", 0.9288, 0.3873, 0.9132], ["O", 0.9476, 0.4286, 0.4076], ["O", 0.351, 0.4359, 0.71], ["Pr", 0.2136, 0.1483, 0.6035], ["Pr", 0.4135, 0.383, 0.5509], ["N", 0.3357, 0.035, 0.0045], ["Pr", 0.2066, 0.1344, 0.8792], ["O", 0.8098, 0.9277, 0.5313], ["Pr", 0.4966, 0.0832, 0.6499], ["O", 0.9637, 0.6561, 0.1967], ["Ba", 0.7599, 0.6074, 0.7806], ["Pr", 0.705, 0.339, 0.6296], ["O", 0.6621, 0.9861, 0.3094], ["Pr", 0.2607, 0.2964, 0.3054], ["Pr", 0.9989, 0.2248, 0.4261], ["O", 0.5243, 0.2796, 0.6563], ["N", 0.838, 0.9031, 0.1028], ["N", 0.2831, 0.2741, 0.4883], ["O", 0.3901, 0.6242, 0.1019], ["O", 0.5734, 0.9267, 0.0494], ["Pr", 0.4532, 0.3265, 0.8313], ["O", 0.3275, 0.0768, 0.7347], ["Ba", 0.5672, 0.8619, 0.4371], ["O", 0.6688, 0.6519, 0.0695], ["N", 0.5913, 0.7174, 0.84], ["N", 0.7133, 0.5253, 0.5946], ["Pr", 0.5265, 0.5995, 0.9851], ["O", 0.3063, 0.1533, 0.209], ["Pr", 0.926, 0.9841, 0.9423], ["Pr", 0.2109, 0.8302, 0.3365], ["Pr", 0.7072, 0.8191, 0.9946], ["N", 0.3921, 0.8085, 0.3161], ["O", 0.4507, 0.5286, 0.4362], ["Pr", 0.2942, 0.467, 0.0351], ["Pr", 0.3636, 0.6101, 0.2939], ["N", 0.524, 0.1546, 0.8982], ["Pr", 0.9399, 0.1856, 0.6945], ["Ba", 0.8753, 0.9521, 0.3318], ["Pr", 0.806, 0.3562, 0.3321], ["O", 0.011, 0.8163, 0.9492], ["O", 0.6813, 0.0928, 0.6777], ["Pr", 0.7098, 0.1512, 0.8596], ["Ba", 0.3986, 0.8263, 0.1109], ["Pr", 0.4963, 0.7292, 0.7005], ["O", 0.7319, 0.9581, 0.8756], ["Ba", 0.9865, 0.8968, 0.6189], ["Pr", 0.0121, 0.8123, 0.1297], ["Ba", 0.6453, 0.3482, 0.1097], ["O", 0.2706, 0.4574, 0.2178], ["N", 0.8041, 0.2963, 0.7856], ["Pr", 0.821, 0.5733, 0.1286], ["O", 0.091, 0.2827, 0.2784], ["Ba", 0.4584, 0.0563, 0.299], ["Pr", 0.186, 0.0262, 0.1377], ["Pr", 0.1813, 0.4104, 0.7779], ["Pr", 0.6318, 0.5308, 0.4311], ["Ba", 0.0743, 0.513, 0.2782], ["Ba", 0.7109, 0.1187, 0.4638], ["Pr", 0.0251, 0.6563, 0.8595], ["O", 0.2066, 0.84, 0.1541], ["O", 0.0663, 0.9374, 0.2761], ["O", 0.9216, 0.7187, 0.7157], ["Ba", 0.9318, 0.5363, 0.5806], ["O", 0.5614, 0.1791, 0.1679], ["Pr", 0.4133, 0.1969, 0.0555], ["N", 0.2879, 0.3018, 0.9259], ["N", 0.0747, 0.0796, 0.0075], ["O", 0.6524, 0.3506, 0.4415], ["O", 0.8565, 0.3931, 0.1319], ["Ba", 0.9573, 0.2131, 0.1336], ["O", 0.8569, 0.2603, 0.545], ["N", 0.5456, 0.887, 0.6594], ["O", 0.5095, 0.0571, 0.4803], ["Pr", 0.6956, 0.0456, 0.1405], ["O", 0.7071, 0.5002, 0.2661], ["O", 0.1993, 0.6562, 0.3484], ["Pr", 0.7303, 0.9185, 0.6967], ["O", 0.1679, 0.5313, 0.924], ["O", 0.796, 0.1476, 0.0218], ["N", 0.4907, 0.4209, 0.9886], ["N", 0.8647, 0.1708, 0.3158], ["O", 0.9135, 0.0155, 0.7558]]}, "structure_after_r2scan": {"lattice_angstrom": [[12.773, 0.254, -0.189], [0.254, 11.105, -0.367], [-0.189, -0.367, 13.336]], "sites_fractional": [["O", 0.9079, 0.6559, 0.9694], ["O", 0.1106, 0.0332, 0.4712], ["O", 0.992, 0.4672, 0.7877], ["Pr", 0.475, 0.9232, 0.8841], ["N", 0.14, 0.2654, 0.6734], ["Ba", 0.0133, 0.4039, 0.9864], ["O", 0.922, 0.4233, 0.4323], ["O", 0.3634, 0.4827, 0.6978], ["Pr", 0.2382, 0.1497, 0.5538], ["Pr", 0.4217, 0.3979, 0.5396], ["N", 0.3223, 0.0108, 0.9503], ["Pr", 0.2099, 0.1285, 0.8206], ["O", 0.8378, 0.8979, 0.5316], ["Pr", 0.5017, 0.049, 0.655], ["O", 0.9598, 0.6618, 0.2294], ["Ba", 0.774, 0.5263, 0.8437], ["Pr", 0.6926, 0.3176, 0.6422], ["O", 0.6355, 0.9791, 0.3069], ["Pr", 0.2405, 0.2748, 0.2754], ["Pr", 0.9857, 0.2107, 0.4428], ["O", 0.5163, 0.2743, 0.6525], ["N", 0.8023, 0.8335, 0.1295], ["N", 0.3152, 0.2812, 0.4385], ["O", 0.3858, 0.6396, 0.1287], ["O", 0.5772, 0.9067, 0.0311], ["Pr", 0.4501, 0.3378, 0.8185], ["O", 0.3186, 0.0555, 0.6875], ["Ba", 0.5271, 0.8501, 0.4235], ["O", 0.6994, 0.5756, 0.0322], ["N", 0.5536, 0.7029, 0.8667], ["N", 0.6854, 0.5367, 0.6492], ["Pr", 0.5238, 0.6076, 0.0147], ["O", 0.3158, 0.1298, 0.166], ["Pr", 0.9437, 0.0318, 0.9138], ["Pr", 0.175, 0.8871, 0.3309], ["Pr", 0.7347, 0.785, 0.971], ["N", 0.3569, 0.8342, 0.326], ["O", 0.4502, 0.5742, 0.4478], ["Pr", 0.289, 0.4898, 0.0387], ["Pr", 0.3327, 0.6293, 0.3103], ["N", 0.5207, 0.1328, 0.8681], ["Pr", 0.9589, 0.2559, 0.729], ["Ba", 0.863, 0.8817, 0.3315], ["Pr", 0.7806, 0.365, 0.3389], ["O", 0.0504, 0.876, 0.959], ["O", 0.6904, 0.0659, 0.6792], ["Pr", 0.7021, 0.1191, 0.8529], ["Ba", 0.3943, 0.8721, 0.1481], ["Pr", 0.5215, 0.6505, 0.7045], ["O", 0.7816, 0.9156, 0.8482], ["Ba", 0.0214, 0.9051, 0.6101], ["Pr", 0.0063, 0.7956, 0.1158], ["Ba", 0.6845, 0.3282, 0.0526], ["O", 0.2351, 0.4565, 0.1995], ["N", 0.7781, 0.3025, 0.809], ["Pr", 0.7941, 0.6159, 0.1826], ["O", 0.0716, 0.2647, 0.3], ["Ba", 0.497, 0.1671, 0.3287], ["Pr", 0.1842, 0.0213, 0.0576], ["Pr", 0.1954, 0.4402, 0.7645], ["Pr", 0.6263, 0.5677, 0.4744], ["Ba", 0.0587, 0.5148, 0.3227], ["Ba", 0.7205, 0.0809, 0.4791], ["Pr", 0.0253, 0.6918, 0.8586], ["O", 0.1888, 0.8494, 0.1532], ["O", 0.0093, 0.9541, 0.2356], ["O", 0.9391, 0.7329, 0.7059], ["Ba", 0.9077, 0.5344, 0.6056], ["O", 0.5654, 0.189, 0.1443], ["Pr", 0.4243, 0.1893, 0.0273], ["N", 0.2797, 0.3171, 0.8795], ["N", 0.0649, 0.1673, 0.9829], ["O", 0.6291, 0.3608, 0.4547], ["O", 0.8317, 0.4001, 0.1759], ["Ba", 0.9446, 0.1628, 0.1718], ["O", 0.8651, 0.2568, 0.5838], ["N", 0.5646, 0.8333, 0.641], ["O", 0.508, 0.0619, 0.4892], ["Pr", 0.6842, 0.0133, 0.146], ["O", 0.7174, 0.5928, 0.3354], ["O", 0.1713, 0.6926, 0.3723], ["Pr", 0.7489, 0.8592, 0.6766], ["O", 0.1553, 0.5602, 0.9301], ["O", 0.7903, 0.1172, 0.0219], ["N", 0.4715, 0.4126, 0.9912], ["N", 0.8429, 0.1638, 0.3444], ["O", 0.0147, 0.0564, 0.7596]]}, "run_times": ["r²SCAN and HSE06 on the channel's crystal in our DFT code (4 atoms): 11 s on 16 vCPUs (Intel Xeon).", "melt, quench and vibrations of the glass with PET-MAD, 6 runs (87 atoms): 2,075 to 2,627 s each on 4 vCPUs (AMD EPYC).", "r²SCAN relaxation of the glass in our DFT code, 6 runs (87 atoms): 172 to 889 s each on 16 vCPUs (AMD EPYC).", "levels of the glass in our DFT code, once with HSE06 and twice with dielectric-dependent PBE0, 6 runs (87 atoms): 322 to 869 s each on 16 vCPUs (AMD EPYC, Intel Xeon).", "melt and quench of the insulator on the channel with PET-MAD, 10 runs (278 atoms): 1,157 to 2,460 s each on 16 vCPUs (AMD EPYC).", "r²SCAN relaxation of the stack in our DFT code, 10 runs (368 atoms): 766 to 3,175 s each on 16 vCPUs (AMD EPYC, Intel Xeon)."]}